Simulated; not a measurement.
{"formula": "VFe9Al2", "space_group": "P4/mmm", "property": "magnetic ground state among collinear orders", "method": {"name": "r²SCAN", "program": "dft", "known_error": "On metals of V to Ni other than oxides and halides in our tests, it told rightly whether a magnet has a net moment or is an antiferromagnet in 82 of 96, made strong magnets' net moments 14% too large on average, and gave moments to 13 of 22 that have no magnetic order. Its competing phases and elements may have used any of our builds. Put on one zero, their energies agreed within 0.13 meV per atom in nine of ten, but about one magnetic run in fifty ended in another state."}, "notes": ["The moments are spins alone, and a site's is that within a sphere whose radius is about 0.4 of its atom's shortest bond.", "A label such as Fe1 counts that element's sites, in the structure's order.", "Moments that are too large can reverse the polarisation's sign, as they do in iron.", "r²SCAN puts the magnetic metals Cr, Fe and Co too low in energy beside many of their compounds, so one that has been made can seem unstable, most of all where that element is among its competing phases.", "In our tests r²SCAN made most magnetic metals' net moments too large, a few by over half. A weak moment can be several times too large, and even a large one may not be real."], "caution": "Some of these results are doubtful; see the notes after them.", "values": {"magnetic_order": "ferrimagnetic", "kind_of_order_is_decided_in_this_method": true, "net_moment_μB_per_formula_unit": 19.34, "magnetisation_T": 1.56, "site_moments_μB": {"V": -1.85, "Fe1": 2.58, "Fe2": 2.53, "Fe3": 2.49, "Fe4": 2.57, "Al": -0.16}, "spin_polarisation_at_fermi_level_percent": -50, "list_of_orders": [{"order": "the ground state's order (spins opposed in all of the Fe1–V pairs at 2.52 Å, none of the Fe4–Fe4 pairs at 2.52 Å, none of the Fe2–Fe3 pairs at 2.57 Å, none of the Fe3–Fe4 pairs at 2.59 Å, all of the Fe4–V pairs at 2.65 Å and none of the Fe2–Fe4 pairs at 3.74 Å)", "energy_meV_per_magnetic_atom": 0}, {"order": "spins opposed in all of the Fe1–V pairs at 2.52 Å, none of the Fe4–Fe4 pairs at 2.52 Å, none of the Fe2–Fe3 pairs at 2.57 Å, all of the Fe3–Fe4 pairs at 2.59 Å, all of the Fe4–V pairs at 2.65 Å and all of the Fe2–Fe4 pairs at 3.74 Å", "energy_meV_per_magnetic_atom": 72}, {"order": "spins opposed in all of the Fe1–V pairs at 2.52 Å, none of the Fe4–Fe4 pairs at 2.52 Å, half of the Fe2–Fe3 pairs at 2.57 Å, half of the Fe3–Fe4 pairs at 2.59 Å, all of the Fe4–V pairs at 2.65 Å and none of the Fe2–Fe4 pairs at 3.74 Å", "energy_meV_per_magnetic_atom": 77}]}, "structure": {"cell": {"a": 3.565, "c": 11.393}, "sites": [["V", "1a", 0, 0, 0], ["Fe", "1c", 0.5, 0.5, 0], ["Fe", "2e", 0, 0.5, 0.5], ["Fe", "2h", 0.5, 0.5, 0.337], ["Fe", "4i", 0, 0.5, 0.1722], ["Al", "2g", 0, 0, 0.3358]], "relaxed_in": "r²SCAN", "starting_structure": "a guess, made by putting other elements into another crystal's structure, and relaxing or resizing it with learned potentials"}, "ground_state": {"method": "r²SCAN", "program": "dft", "energy_above_hull_meV_per_atom": 60}, "notes_on_the_results": {"notes": ["By their coarse meshes of k-points, the list's energies can be several meV off.", "The polarisation is averaged over about 0.1 eV, and is negative since it favours the minority spin.", "In a separate calculation of its elastic constants at 0 K, a strain lowered the structure's energy, so it came out mechanically unstable. These values are for it undistorted.", "Started from a learned potential's guess instead, DFT relaxes the crystal into another form, with space group P4/mmm and 12.05 Å³ per atom, which is 29 meV per atom lower, and which the energy above the hull doesn't count. That form is ferrimagnetic, with moments of up to 2.70 μB within atomic spheres.", "Spins are opposed in all of the Fe1–V pairs at 2.52 Å and in none of the Fe2–Fe2 pairs at 2.52 Å.", "This is the lowest state found from 85 collinear starts. The list's distances and energies, per V or Fe atom, are from rougher runs with fewer k-points, on the structure relaxed from parallel spins. Some spins of a parallel start turned over by themselves, so there is no relaxed parallel state to compare with. The list leaves out further states, from +86 up."]}}